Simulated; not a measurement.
{"formula": "CsRbCo2Cl6", "space_group": "C2/c", "property": "altermagnetism and spin splitting", "method": {"name": "r²SCAN+U+rVV10 (U = 2.3 eV on Co)", "program": "dft", "known_error": "Its classing of a given order agreed with a second analysis for all 137 antiferromagnets in our tests, so it is as sure as the calculated order and structure."}, "notes": ["These values belong to the calculated collinear order, which may well not be the real one, and another order would have others.", "The remaining notes are on the crystal's structure and ground state.", "In our tests on five chlorides and bromides, the gap in r²SCAN with a U was up to 1.5 eV too narrow.", "r²SCAN+U+rVV10 can choose the wrong magnetic order, or give one to a crystal that really has none."], "structure": {"cell": {"a": 13.811, "b": 11.367, "c": 9.113, "beta": 111.36}, "sites": [["Cs", "4e", 0, 0.1042, 0.25], ["Rb", "4e", 0, 0.6081, 0.25], ["Co", "8f", 0.248, 0.3164, 0.1477], ["Cl", "8f", 0.094, 0.3726, 0.1491], ["Cl", "8f", 0.1042, 0.1552, 0.6479], ["Cl", "8f", 0.2322, 0.1157, 0.0823]], "relaxed_in": "r²SCAN+U+rVV10 (U = 2.3 eV on Co)", "starting_structure": "a calculated one from the Alexandria database"}, "values": {"is_altermagnet": false, "largest_spin_moment_within_a_sphere_μB": 2.56, "best_other_order_less_best_altermagnet_meV_per_magnetic_atom": -9.6}, "ground_state": {"method": "r²SCAN+U+rVV10", "program": "dft", "energy_above_hull_meV_per_atom": 75, "magnetic_order": "antiferromagnetic"}, "notes_on_the_results": {"notes": ["In the calculated order, spins are opposed in all of the Co–Co pairs at 3.10 Å. The real crystal's pattern can be another.", "It isn't an altermagnet, since an inversion takes one spin's atoms to the other's, which makes the two spins' bands the same at every k-point. Of the orders that were searched, the best altermagnet lies 9.6 meV per Co higher. That compares the best order of each sort on the structure and k-points of the search's rougher runs, and so leaves out what each gains by relaxing."]}}